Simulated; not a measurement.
{"formula": "BaAg2SiTe3S", "space_group": "Cm", "property": "Seebeck coefficient against doping and temperature", "of": {"carriers": "holes"}, "method": {"name": "Boltzmann equation at a constant relaxation time, on r²SCAN's bands with spin–orbit coupling and without rVV10", "program": "The DFT code and BoltzTraP2 26.3.1", "known_error": "In our tests on 18 doped crystals with gaps under 1 eV in r²SCAN, it missed 76 measured coefficients by 24 μV/K in the median, and nine in ten by under 100."}, "notes": ["BoltzTraP2 interpolated the bands from 239 k-points that symmetry leaves distinct, and misses further points near the edges by about 1 meV.", "Each mass is that of one parabolic band with as many holes and the same conductivity or Seebeck coefficient. Those are of the holes alone, and count the undoped crystal's own among them.", "The values without an axis are for grains of all orientations side by side. In so low a symmetry the axes are the conductivity's principal ones, which are found anew at each doping and temperature.", "While one sign of carrier conducts, the coefficient depends on how the relaxation time changes with energy, and not on its length. The second set of values has scattering in proportion to the density of states, which in doped crystals missed measurements by more, nearly always falling short, and sometimes had the wrong sign.", "Doping only moves the Fermi level in the static crystal's bands, which is crude at 10²¹ per cm³. Phonon drag and polarons are left out, and whether the crystal can be so doped or so heated isn't calculated.", "The remaining notes are on the crystal's structure and ground state.", "r²SCAN+rVV10 puts Cu's and Ag's filled d levels too high, so such a compound's gap is typically 0.6 to 1.1 eV too narrow, and can close."], "caution": "Some of these results are doubtful; see the notes after them.", "values": {"net_doping_per_cm3": [1e+18, 1e+19, 1e+20, 1e+21], "seebeck_coefficient_microvolt_per_K": {"300 K": [387, 198, 62, 37], "600 K": [481, 286, 122, 67], "900 K": [491, 352, 179, 87]}, "seebeck_coefficient_with_scattering_by_density_of_states_microvolt_per_K": {"300 K": [338, 153, 31, -2], "600 K": [423, 229, 64, -18], "900 K": [436, 277, 97, -16]}, "seebeck_coefficient_by_axis_microvolt_per_K": {"best conducting": {"300 K": [389, 199, 63, 48], "600 K": [481, 286, 119, 83], "900 K": [488, 345, 168, 105]}, "second": {"300 K": [388, 199, 64, 23], "600 K": [485, 291, 130, 41], "900 K": [504, 366, 197, 57]}, "third": {"300 K": [384, 195, 59, 34], "600 K": [475, 280, 113, 68], "900 K": [474, 342, 168, 93]}}, "conductivity_over_relaxation_time_1e18_per_ohm_m_s": {"300 K": [0.062, 0.62, 5.5, 33], "600 K": [0.058, 0.58, 5.2, 32], "900 K": [0.056, 0.52, 4.7, 30]}, "conductivity_over_relaxation_time_by_axis_1e18_per_ohm_m_s": {"best conducting": {"300 K": [0.075, 0.75, 6.8, 48], "600 K": [0.071, 0.7, 6.4, 46], "900 K": [0.068, 0.62, 5.6, 43]}, "second": {"300 K": [0.064, 0.64, 5.8, 34], "600 K": [0.061, 0.6, 5.6, 31], "900 K": [0.061, 0.56, 5.3, 28]}, "third": {"300 K": [0.048, 0.47, 4.0, 18], "600 K": [0.043, 0.42, 3.7, 18], "900 K": [0.04, 0.37, 3.2, 18]}}, "undoped_seebeck_coefficient_microvolt_per_K": {"600 K": -6, "900 K": -32}, "undoped_seebeck_coefficient_with_scattering_by_density_of_states_microvolt_per_K": {"600 K": 111, "900 K": 78}, "undoped_seebeck_coefficient_by_axis_microvolt_per_K": {"best conducting": {"600 K": 58, "900 K": -10}, "second": {"600 K": -45, "900 K": -40}, "third": {"600 K": -45, "900 K": -53}}, "undoped_conductivity_over_relaxation_time_1e18_per_ohm_m_s": {"600 K": 0.00071, "900 K": 0.022}, "undoped_conductivity_over_relaxation_time_by_axis_1e18_per_ohm_m_s": {"best conducting": {"600 K": 0.00081, "900 K": 0.025}, "second": {"600 K": 0.00075, "900 K": 0.024}, "third": {"600 K": 0.00058, "900 K": 0.016}}, "undoped_carriers_of_each_sign_per_cm3": {"600 K": 6200000000000000.0, "900 K": 2e+17}, "fermi_level_below_the_valence_band_top_eV": {"300 K": [-0.05, 0.02, 0.16, 0.47], "600 K": [-0.16, -0.03, 0.14, 0.46], "900 K": [-0.29, -0.11, 0.1, 0.43]}, "conductivity_mass_in_electron_masses": {"300 K": [0.45, 0.46, 0.51, 0.85], "600 K": [0.48, 0.49, 0.54, 0.88], "900 K": [0.54, 0.55, 0.6, 0.95]}, "seebeck_mass_in_electron_masses": {"300 K": [0.44, 0.44, 0.46, 1.2], "600 K": [0.45, 0.46, 0.49, 1.1], "900 K": [0.51, 0.52, 0.57, 1.0]}, "highest_power_factor_over_relaxation_time_1e10_W_per_m_K2_s": {"300 K": 4.5, "600 K": 14, "900 K": 23}, "doping_at_that_power_factor_per_cm3": {"300 K": 9e+20, "600 K": 1e+21, "900 K": 8e+20}, "seebeck_coefficient_at_that_power_factor_microvolt_per_K": {"300 K": 39, "600 K": 67, "900 K": 94}, "with_a_coefficient_of_at_least_100_microvolt_per_K": {"highest_power_factor_over_relaxation_time_1e10_W_per_m_K2_s": {"300 K": 2.7, "600 K": 7.8, "900 K": 23}, "doping_at_that_power_factor_per_cm3": {"300 K": 2e+19, "600 K": 2e+20, "900 K": 7e+20}, "seebeck_coefficient_at_that_power_factor_microvolt_per_K": {"300 K": 135, "600 K": 100, "900 K": 101}}, "gap_of_these_bands_eV": 0.86}, "structure": {"cell": {"a": 8.87, "b": 10.448, "c": 6.552, "beta": 129.08}, "sites": [["Ag", "4b", 0, 0.24, 0], ["Ba", "2a", 0.4491, 0, 0.4528], ["Si", "2a", -0.0065, 0, 0.5405], ["Te", "2a", 0.6488, 0, 0.1205], ["Te", "4b", 0.1441, 0.1975, 0.5181], ["S", "2a", 0.0182, 0, 0.8829]], "relaxed_in": "r²SCAN+rVV10", "starting_structure": "a calculated one from the Open Quantum Materials Database"}, "ground_state": {"method": "r²SCAN+rVV10", "program": "dft", "energy_above_hull_meV_per_atom": 59, "magnetic_order": "none"}, "notes_on_the_results": {"notes": ["The undoped crystal's own electrons and holes change the coefficient by 10 μV/K or more up to 10¹⁸ per cm³ at 900 K, and the second set's often at heavier doping and lower temperature too. Those values hang on the gap, and on giving electrons and holes the same relaxation time. r²SCAN usually makes a gap too narrow. HSE06 gives these bands a gap of 1.28 eV.", "The bands have a gap of 0.86 eV, against a gap of 0.85 eV without spin–orbit coupling.", "Within 0.3 eV of their top, the valence bands have maxima at the zone-boundary point k = (1, 0, −0.5) (one valley). Here k is in the reciprocal axes of the conventional cell. Valleys with a barrier of under 15 meV between them count as one.", "The undoped values hang on the gap, and the coefficient above all on the assumption that electrons and holes have the same relaxation time. At 600 and 900 K the two sets disagree even in its sign, so the bands alone don't settle it. At 600 K they hold only for a perfect crystal, since a real one's defects can outnumber so few carriers. At 300 K the gap is too wide for the sums to give them.", "The highest power factor is sought among the dopings of 10¹⁷ to 10²¹ per cm³ that give the coefficient the carriers' own sign, and leave the Fermi level within 0.5 eV of the gap. At 600 K it is still rising at one of those limits. At 300, 600 and 900 K its coefficient is under 100 μV/K in size, so the carriers' own conduction of heat would leave a poor thermoelectric."]}, "run_times": {"this_property": ["r²SCAN single point, 2 runs (8 atoms): 12 s (48 k-points) and 32 s (168 k-points) on 4 vCPUs (AMD EPYC).", "r²SCAN single point with band energies, 3 runs (8 atoms, 48 k-points): from 17 s (bands at 11 k-points) to 33 s (bands at 93 k-points) on 4 vCPUs (AMD EPYC), summing to 68 s.", "r²SCAN+SOC single point with band energies, 4 runs (8 atoms, 48 k-points): from 7 s (bands at 5 k-points) to 77 s (bands at 146 k-points) on 16 vCPUs, summing to 2.6 min.", "BoltzTraP2, band interpolation and Boltzmann transport (8 atoms, 8 bands, 239 irreducible k-points): 13 s on 4 vCPUs (AMD EPYC).", "BoltzTraP2, band interpolation and search for valleys (8 atoms, 8 bands, 239 irreducible k-points): 10 s on 4 vCPUs (AMD EPYC).", "Together these used 51 vCPU-minutes."]}}